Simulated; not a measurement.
{"formula": "LaCoSeO6", "space_group": "P312", "property": "orbital make-up of the electronic states", "method": {"name": "r²SCAN+U (U = 2.3 eV on Co), with Löwdin's projections of the states", "program": "our DFT code", "known_error": "In our tests on eleven compounds of Cr to Ni, VASP's U, which acts on other orbitals than our DFT code's, gave the d states 1 to 9 points more of the valence edge, in one made the lowest empty state another band's, and moved the d states' centre up by up to 0.4 eV and the anion's p down by up to 0.6 in the five where those were compared, while another choice of orbitals often changes a share by 10 to 60% of itself."}, "notes": ["Our DFT code projects the states on free atoms' orbitals, made orthogonal by Löwdin's method, and our own script averages over energy, so counts and shares are approximate.", "A shell's centre is the mean energy of the middle 80% of its filled states, over all its element's atoms, and its marks are the means around their 10% and 90% points. Its count includes its share of the bonds, so a formally empty shell has one too.", "What a shell has below the lowest energy that is counted, as in the 2s bands of N, O and F, is left out, so its count can be short.", "Energies are from the valence-band top, and states are counted down to −12 eV. A shell may have gaps between its marks, so its centre is a mean and needn't be a level. Weight in a distant band can pull a mark far out, and the centre too.", "The U lowers the filled states of the shell that it acts on and raises the empty ones, so these figures depend on its size.", "The shares of the highest filled and the lowest empty state are means over any states that are degenerate with them. Those within 0.3 eV can differ, since a flatter band nearby can outweigh that state.", "The rest of the states lies in shells that aren't named, such as most elements' outer s, or in no orbital, as between the atoms. Most metals' empty p shells aren't projected on, so their neighbours' counts and shares take in part of that weight.", "The d shell of La is wide enough to take in part of the neighbours' states, so its weight in the filled states can be too high.", "The f shell of La is empty in the free atom, so its count is mixed in from other states, and its weight in the filled states depends much on the projection.", "These states are calculated without spin–orbit coupling, which would split Se 4p.", "The remaining notes are on the crystal's structure and ground state.", "In a compound of low-spin Fe, Co or Ni without moments, the gap in r²SCAN+U can be too wide as well as too narrow."], "values": {"filled_shells": {"La 5d": {"electrons_per_atom": 1.0, "centre_eV": -3.55, "lower_mark_eV": -7.1, "upper_mark_eV": -1.2}, "La 4f": {"electrons_per_atom": 0.2, "centre_eV": -2.25, "lower_mark_eV": -5.5, "upper_mark_eV": -0.5}, "Co 3d": {"electrons_per_atom": 7.1, "centre_eV": -2.0, "lower_mark_eV": -4.6, "upper_mark_eV": -0.3}, "Se 4p": {"electrons_per_atom": 1.4, "centre_eV": -6.66, "lower_mark_eV": -7.0, "upper_mark_eV": -4.5}, "O 2p": {"electrons_per_atom": 4.8, "centre_eV": -3.01, "lower_mark_eV": -6.4, "upper_mark_eV": -0.8}}, "shares_within_0.3_eV_of_the_valence_band_top_percent": {"O 2p": 55, "Co 3d": 42, "La 4f": 1, "La 5d": 1, "the rest": 1}, "shares_within_0.3_eV_of_the_conduction_band_bottom_percent": {"Co 3d": 62, "O 2p": 23, "La 5d": 4, "La 4f": 1, "Se 4p": 1, "the rest": 8}, "shares_of_the_highest_filled_state_percent": {"O 2p": 61, "Co 3d": 36, "La 4f": 1, "La 5d": 1, "the rest": 1}, "shares_of_the_lowest_empty_state_percent": {"Co 3d": 52, "O 2p": 23, "La 5d": 7, "Se 4p": 1, "the rest": 16}}, "structure": {"cell": {"a": 4.898, "c": 5.225}, "sites": [["La", "1a", 0, 0, 0], ["Co", "1d", "1/3", "2/3", 0.5], ["Se", "1f", "2/3", "1/3", 0.5], ["O", "6l", 0.383, 0.0144, 0.6968]], "relaxed_in": "r²SCAN+U (U = 2.3 eV on Co)", "starting_structure": "a guess, made by putting other elements into another crystal's structure, and relaxing or resizing it with learned potentials"}, "ground_state": {"method": "r²SCAN+U", "program": "our DFT code", "energy_above_hull_meV_per_atom": 38, "magnetic_order": "none"}, "run_times": {"this_property": ["Our DFT code, r²SCAN+U single point with density of states (9 atoms, 180 k-points, 1,859-point k-mesh for the density of states): 15 s on 16 vCPUs (AMD EPYC)."]}}